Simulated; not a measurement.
{"formula": "ErAu2", "space_group": "I4/mmm", "property": "orbital make-up of the electronic states", "method": {"name": "r²SCAN, with Löwdin's projections of the states", "program": "our DFT code", "known_error": "In our tests on 61 crystals, our DFT code and VASP agreed within 0.05 eV on a centre and 1 point on a share nine times in ten, but another choice of orbitals often changes a share by 10 to 60% of itself, and typically moves a centre by 0.1 eV, or by 0.3 for an early metal's d and 0.7 for a metal's p."}, "notes": ["Our DFT code projects the states on free atoms' orbitals, made orthogonal by Löwdin's method, and our own script averages over energy, so counts and shares are approximate.", "A shell's centre is the mean energy of the middle 80% of its filled states, over all its element's atoms, and its marks are the means around their 10% and 90% points. Its count includes its share of the bonds, so a formally empty shell has one too.", "Energies are from the Fermi level, and states are counted down to −12 eV, or −17 for Er 5d. A shell may have gaps between its marks, so its centre is a mean and needn't be a level. Weight in a distant band can pull a mark far out, and the centre too.", "Densities of states are of both spins, and are converged to about 5%, except beside narrow peaks and in dips. Those at the Fermi level are averaged over about 0.1 eV, so beside a steep edge they take in its tail.", "The d shell of Er is wide enough to take in part of the neighbours' states, so its weight in the filled states and at the Fermi level can be too high.", "These states are calculated without spin–orbit coupling, which would split Au 5d.", "The remaining notes are on the crystal's structure and ground state.", "Er is calculated as trivalent, with its 4f electrons held in the core, so their moment and levels are left out. Its PAW file is pslibrary's, regenerated with an added f projector that was set by agreement with VASP.", "The ground state's values with spin–orbit coupling are our DFT code's without it, plus the changes that VASP finds in r²SCAN, since our DFT code can't add it with our PAW files that hold 4f electrons in the core."], "caution": "Some of these results are doubtful; see the notes after them.", "values": {"filled_shells": {"Er 5d": {"electrons_per_atom": 2.3, "centre_eV": -3.16, "lower_mark_eV": -6.3, "upper_mark_eV": -0.5}, "Au 5d": {"electrons_per_atom": 9.6, "centre_eV": -4.93, "lower_mark_eV": -6.2, "upper_mark_eV": -3.6}}, "states_at_the_fermi_level_per_eV_per_atom": 0.32, "mean_states_per_eV_per_atom_in_ranges_from_the_fermi_level": {"−1.5 to 0 eV": 0.32, "−0.3 to 0 eV": 0.32, "0 to 0.3 eV": 0.32, "0 to 1.5 eV": 0.29}, "shares_at_the_fermi_level_percent": {"Er 5d": 52, "Au 5d": 6, "the rest": 42}, "states_at_the_fermi_level_per_eV_per_atom_of_its_element": {"Er 5d": 0.5, "Au 5d": 0.031}}, "structure": {"cell": {"a": 3.686, "c": 8.933}, "sites": [["Er", "2a", 0, 0, 0], ["Au", "4e", 0, 0, 0.3354]], "relaxed_in": "r²SCAN", "starting_structure": "a measured one from the Crystallography Open Database"}, "ground_state": {"method": "r²SCAN", "program": "our DFT code", "energy_above_hull_meV_per_atom": 0, "magnetic_order_without_4f_moments": "none"}, "notes_on_the_results": {"notes": ["Within 1.5 eV of the Fermi level the density of states, per eV and atom and averaged over about 0.1 eV, is highest (0.55) at the upper end of that range. Within 1.5 eV of the Fermi level it is lowest (0.20) at +0.70 eV.", "The rest of the states lies in shells that aren't named, such as most elements' outer s, or in no orbital, as between the atoms. At the Fermi level it is so large that the named shells are a poor description. Most metals' empty p shells aren't projected on, so their neighbours' counts and shares take in part of that weight."]}, "run_times": {"this_property": ["Our DFT code, r²SCAN single point with density of states (3 atoms, 10×10×10 k-mesh, 19×19×19 k-mesh for the density of states): 13 s on 4 vCPUs (AMD EPYC)."]}}